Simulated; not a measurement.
{"formula": "Ca(BH4)2", "space_group": "P4_2/m", "property": "refractive index and optical absorption", "method": {"name": "r²SCAN by independent particles, moved to HSE06's gap, without excitons, local fields, phonons or spin–orbit coupling", "program": "dft", "known_error": "In our tests on 54 crystals with direct gaps over 1.2 eV, it missed the refractive index measured below the gap by 3% on average, while Abbe numbers were about a quarter too high, and absorption near the edge was often only half the measured."}, "notes": ["The onsets share the error of HSE06's gap. In our tests on 19 crystals other than halides to which it gave over 6 eV, HSE06 missed the measured gap, mostly an edge of absorption, by 0.65 eV on average, and was usually too narrow.", "The remaining notes are on the crystal's structure and ground state.", "The gap in r²SCAN is typically 20 to 30% too narrow, by our tests."], "caution": "The crystal's structure or ground state is in some doubt; see the notes after the results.", "values": {"refractive_index_at_long_wavelengths": 1.65, "electronic_permittivity": 2.73, "refractive_index_at_589_nm": 1.67, "refractive_index_at_589_nm_by_polarisation": {"across c": 1.67, "along c": 1.68}, "birefringence_at_long_wavelengths": 0.014, "birefringence_at_589_nm": 0.015, "abbe_number": 44, "onset_of_direct_absorption_at_1_per_μm_eV": 6.83, "onset_above_band_gap_eV": 0.26, "onset_of_direct_absorption_at_10_per_μm_eV": 7.14, "direct_absorption_at_589_nm_per_μm": 0, "efficiency_of_an_ideal_solar_cell_0.5_μm_thick_by_direct_absorption_percent": 0.0}, "structure": {"cell": {"a": 6.686, "c": 4.373}, "sites": [["Ca", "2c", 0, 0.5, 0], ["B", "4j", 0.2794, 0.1844, 0], ["H", "4j", 0.0983, 0.1736, 0], ["H", "4j", 0.3336, 0.011, 0], ["H", "8k", 0.2731, 0.6596, 0.2742]], "relaxed_in": "r²SCAN", "starting_structure": "a calculated one from the Materials Project"}, "ground_state": {"method": "r²SCAN", "program": "dft", "energy_above_hull_meV_per_atom": 9, "magnetic_order": "none"}, "notes_on_the_results": {"notes": ["Every transition is moved up by 0.94 eV, which makes the least direct gap 6.75 eV, as in HSE06. The band gap in HSE06 is 6.57 eV, and without phonons nothing is absorbed between the two.", "The transition across r²SCAN's least direct gap, at M, is allowed: its Kane energy 2|p|²/m is 1.05 eV, as a mean over polarisations (1.6 across c and 0.00 along c). That is summed over the 2 transitions within about 0.03 eV of the lowest.", "Some polarisation reaches 1 per μm at 6.79 eV, and at 7.02 eV all of them do, a spread of 0.23 eV. By axis, it is first reached at 6.79 eV across c and 7.02 eV along c.", "Up to 14 eV, the mean ε₂, smoothed by 0.1 eV, has peaks of 4.0 at 8.3 eV, 4.4 at 9.4 eV, 3.6 at 11.1 eV and 3.3 at 12.3 eV.", "The remaining notes are on the crystal's structure and ground state.", "The crystal lies 9 meV per atom above another structure of this formula, one from the Materials Project in space group Fddd."]}, "run_times": {"this_property": ["HSE06 single point with band energies (22 atoms, 45 k-points, bands at 6 k-points): 11 s on 16 vCPUs (AMD EPYC).", "r²SCAN single point with independent-particle optics (22 atoms, 90 k-points, 45-point k-mesh for the optics, 88 bands, k·p interpolation between the k-points): 26 s on 4 vCPUs (AMD EPYC).", "r²SCAN single point with independent-particle optics (22 atoms, 90 k-points, 1 k-point for the optics, 48 empty bands): 6 s on 4 vCPUs (AMD EPYC).", "Together these used 5.1 vCPU-minutes."]}}